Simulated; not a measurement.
{"formula": "LaHfSbO6", "space_group": "P-31c", "property": "Bader charges", "method": {"name": "r²SCAN, with Bader's analysis of the density", "program": "our DFT code", "known_error": "In our tests on over 100 crystals, our DFT code's and VASP's mean charges of an element differed by 0.01 e in the median, and by about 0.3 e at most, in perchlorates, where our DFT code's match a calculation with all the electrons."}, "notes": ["A Bader charge is not an oxidation state: in a salt it's usually smaller, and in an alloy it also counts how the atoms share the space.", "Our own script averages the atoms' charges, and gives any maximum of the density on a bond between two like atoms of a non-metal or metalloid to those atoms.", "The values leave out spin–orbit coupling.", "The remaining notes are on the crystal's structure and ground state.", "The gap in r²SCAN is typically 20 to 30% too narrow, by our tests."], "structure": {"cell": {"a": 5.396, "c": 10.295}, "sites": [["La", "2b", 0, 0, 0], ["Hf", "2c", "1/3", "2/3", 0.25], ["Sb", "2d", "2/3", "1/3", 0.25], ["O", "12i", 0.0134, 0.3751, 0.6424]], "relaxed_in": "r²SCAN", "starting_structure": "a calculated one from the Alexandria database"}, "values": {"mean_charges_e": {"La": 2.31, "Hf": 2.71, "Sb": 3.06, "O": -1.35}, "mean_basin_volumes_Å3": {"La": 19.5, "Hf": 10.0, "Sb": 8.9, "O": 15.2}}, "ground_state": {"method": "r²SCAN", "program": "our DFT code", "energy_above_hull_meV_per_atom": 36, "magnetic_order": "none"}, "run_times": {"this_property": ["Our DFT code, r²SCAN single point with Bader charges (18 atoms, 196 k-points): 20 s on 4 vCPUs (AMD EPYC)."]}}